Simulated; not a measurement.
{"capacitor": "A film of wurtzite Al₀.₆₇Sc₀.₃₃N (0001), 8 cation planes thick, at the polar bulk's lattice, between Pt(111) electrodes, with Mo in place of the metal of the electrode's first plane at the top face", "model": "It's a periodic stack at 0 K, which starts as one domain with abrupt, coherent interfaces, though the search may move their outermost anions. One slab of the electrode joins the film's top to the next image's bottom, which shorts the capacitor. The cell's area is 27.6 Å², each plane has 3 of the film's cations, and the electrodes are strained onto it. The alloy is one ordered arrangement, with the same composition in every layer, and its rarer cations in zigzag chains of neighbours across the film, so its gap can differ from a random alloy's. Unless a change is named, the film starts stoichiometric, in whole bilayers. Polarisation is counted from the flat, layered form's, so it points to the metal-polar face.", "method": "Plane-wave PAW DFT in VASP 6.6.1 at 520 eV, with 6 irreducible k-points, Gaussian smearing of 0.15 eV and no spin. For each face the learned potential PET-MAD proposed structures, from a basin-hopping search of the registry and the outermost atoms' places, at one orientation of the electrode. Where it found several low ones, they were ranked by three DFT steps each, in a film of 6 cation planes whose middle was held as in the bulk. The whole stack's atoms and its third cell vector were then relaxed in r²SCAN+rVV10, with PET-MAD proposing the steps. Every other method is a single point on that structure. A barrier is the distance from the Fermi level to the film's band edge, extrapolated to its outermost cations along the straight line of the electrostatic potential at its middle's atoms, whose slope is the field. In a polar (001) fluorite that line is fitted with a tail from each face, which falls to 31% a plane, so its field is the one that the middle would have without the faces' distortions. r²SCAN+rVV10's edges are those of a crystal that repeats the film's middle, on a Γ-centred mesh and without spin–orbit coupling. Each other method's edges are those, moved by its difference from r²SCAN+rVV10 in the bulk. r²SCAN+rVV10, PBEsol, LDA and RPBE, whose gaps are too small, are each self-consistent in the whole stack, as is TASK, whose gap is wider. The values with HSE06's edges keep r²SCAN+rVV10's potential and Fermi level in the stack. The polarisation is the Berry phase of the crystal that repeats the middle, and the displacement field adds the electrons' response to the film's field, by PBEsol's optical permittivity. A layer's offset is null where it lacks a fifth or more of the bulk's anions. A contact is a pair within 1.2 times the sum of its covalent radii, and isn't a bond where anions lie between two metals.", "known_errors": "These ideal interfaces miss our marks against measured ones, which are rough, oxidised and full of defects. Our 52 barriers with HSE06's edges are a mean of 0.6 eV (28%) off, counting three that we couldn't calculate as wholly wrong, and their changes between electrodes 0.47 eV (94%), with 71% of signs right. In GaN the Fermi level always came out too near the valence band, by up to 1.2 eV. In our own tests, HSE06 in the whole stack differed from its edges alone by a mean of 0.15 eV, and by up to 0.7 (25%). An electrode twice as thick moved two stacks' barriers by up to 0.07 eV (3%), and Quantum ESPRESSO matched VASP's PBEsol barriers to a mean of 0.01 eV (under 1%). The barriers' changes on switching also miss our mark. Eight are a mean of 0.7 eV (130%) from measured ones, which is worse than guessing no change. SrRuO₃'s screening length on BaTiO₃ is 2.1 and 3.4 times two measured ones. An electrode twice as thick moved two stacks' changes by 0.05 eV (14 and 10%). The four built-in voltages that we checked against measurements were a mean of 1.3 V (about 190%) off, and two had the wrong sign. These energies have no measured values to be checked against. Faces of nearly the same energy can have very different barriers, and the search can miss a lower one. Between HfO₂, Hf₀.₅Zr₀.₅O₂ and ZrO₂ on one electrode, beyond the usual shift between those films, 30% of the barriers differed by over 0.25 eV (14% of their mean), and the worst by 2.5 eV, which can reverse the change on switching. So such a difference may come from the face that was found, and not from the film or electrode.", "numerical_checks": {"polarised_upwards": "The relaxation took 4 DFT points, and left a largest force of 0.024 eV/Å. A single point with spin kept some moments, but changed the energy by under 0.005 eV a cell, which is too little to tell whether the stack is magnetic. A finer k-mesh moves PBEsol's barriers by up to 0.009 eV (0.3% of its gap), and the voltage across the film from -0.287 to -0.277 V (by 3%).", "polarised_downwards": "The relaxation took 5 DFT points, and left a largest force of 0.020 eV/Å. A single point with spin ended with moments of up to 0.22 µB, on Pt, and an energy 0.011 eV a cell lower. A finer k-mesh moves PBEsol's barriers by up to 0.013 eV (0.5% of its gap), and the voltage across the film from -1.369 to -1.351 V (by 1%). Spin moves r²SCAN+rVV10's barriers by up to 0.002 eV (0.1% of its gap), and the voltage across the film from -1.483 to -1.486 V (by 0%)."}, "the_film's_bulk": {"lattice": "stress-free", "atoms_in_its_cell": 12, "that_cell's_r²SCAN+rVV10_edges_A": [5.636, 5.657, 4.96], "angles_deg": [90.0, 90.0, 119.9], "gaps_eV": {"r²SCAN+rVV10": 3.28, "PBEsol": 2.8, "LDA": 2.75, "RPBE": 2.94, "TASK": 3.93, "HSE06": 4.2}, "the_polar_phase's_r²SCAN+rVV10_polarisation_across_the_film_uC_per_cm2": 106.3, "its_PBEsol_optical_permittivity": 5.7}, "the_electrodes": {"crystal": "fcc Pt", "face": "Pt(111)", "r²SCAN+rVV10_bulk_a_b_c_A": [3.935, 3.935, 3.935], "principal_strains_to_fit_the_film_percent": [1.8, 1.3], "atomic_planes": 5, "atoms_in_its_first_plane": {"Pt": 4}}, "on_switching": {"about": "Each polarity has its own lowest interfaces, so these include any change in their bonding or registry, which a real electrode may not follow. The effective screening length is ε₀ times the barrier's change over the displacement field's, and is negative where that bonding outweighs the imperfect screening.", "the_bottom_electrode": {"electron_barrier_with_the_polarisation_pointing_away_less_towards_it_eV": {"r²SCAN+rVV10": -0.47, "PBEsol": -0.45, "LDA": -0.43, "RPBE": -0.45, "TASK": -0.48, "the_methods_agree_in_sign": "yes", "PBEsol_on_a_finer_k-mesh": -0.46, "r²SCAN+rVV10_with_spin": -0.47}, "r²SCAN+rVV10_effective_screening_length_A": -0.019}, "the_top_electrode": {"electron_barrier_with_the_polarisation_pointing_away_less_towards_it_eV": {"r²SCAN+rVV10": -0.7, "PBEsol": -0.63, "LDA": -0.61, "RPBE": -0.65, "TASK": -0.77, "the_methods_agree_in_sign": "yes", "PBEsol_on_a_finer_k-mesh": -0.62, "r²SCAN+rVV10_with_spin": -0.7}, "r²SCAN+rVV10_effective_screening_length_A": -0.028}, "built-in_voltage_as_the_top's_electron_barrier_less_the_bottom's_interpolated_to_no_displacement_field_V": {"r²SCAN+rVV10": -0.86, "PBEsol": -0.79, "LDA": -0.79, "RPBE": -0.79, "TASK": -1.0, "the_methods_agree_in_sign": "yes"}, "mean_of_the_two_electron_barriers_upwards_less_downwards_eV": {"r²SCAN+rVV10": 0.12, "PBEsol": 0.09, "LDA": 0.09, "RPBE": 0.1, "TASK": 0.15, "the_methods_agree_in_sign": "yes"}, "energy_polarised_upwards_less_downwards_J_per_m2": {"r²SCAN+rVV10": 2.31, "PBEsol": 2.4, "LDA": 2.43, "RPBE": 2.3, "the_methods_agree_in_sign": "yes", "PBEsol_on_a_finer_k-mesh": 2.39, "r²SCAN+rVV10_with_spin": 2.32}, "r²SCAN+rVV10_voltage_on_the_top_electrode_that_would_make_both_equally_stable_to_first_order_V": -1.04}, "what_the_change_does": {"about": "These are against the same capacitor with no change. The changed face was searched afresh, so they include any change in its reconstruction or registry, which can outweigh a small change's own effect.", "without_the_change": "It stays polar, with 102% of the bulk's polarisation across its middle.", "polarised_upwards": {"outcome": "It stays polar, with 98% of the bulk's polarisation across its middle.", "shift_of_the_top's_electron_barrier_eV": {"r²SCAN+rVV10": -0.73, "PBEsol": -0.67, "LDA": -0.67, "RPBE": -0.66, "TASK": -0.86, "the_methods_agree_in_sign": "yes"}}, "polarised_downwards": {"outcome": "It stays polar, with 107% of the bulk's polarisation across its middle.", "shift_of_the_top's_electron_barrier_eV": {"r²SCAN+rVV10": -1.08, "PBEsol": -0.97, "LDA": -0.97, "RPBE": -0.98, "TASK": -1.26, "the_methods_agree_in_sign": "yes"}}}, "polarised_upwards": {"outcome": "It stays polar, with 98% of the bulk's polarisation across its middle.", "between_the_outermost_cation_planes_A": 17.38, "barriers_at_the_bottom_and_top_eV": {"HSE06's edges on r²SCAN+rVV10's line-up": {"for_electrons": [2.14, 1.83], "for_holes": [2.0, 2.31]}, "r²SCAN+rVV10": {"for_electrons": [1.81, 1.49], "for_holes": [1.43, 1.74]}, "PBEsol": {"for_electrons": [1.5, 1.21], "for_holes": [1.25, 1.54]}, "LDA": {"for_electrons": [1.46, 1.16], "for_holes": [1.24, 1.54]}, "RPBE": {"for_electrons": [1.6, 1.32], "for_holes": [1.3, 1.57]}, "TASK": {"for_electrons": [2.28, 1.87], "for_holes": [1.59, 2.01]}, "PBEsol_on_a_finer_k-mesh": {"for_electrons": [1.49, 1.21], "for_holes": [1.26, 1.54]}}, "upward_field_in_the_film_MV_per_cm": {"r²SCAN+rVV10": -1.8, "PBEsol": -1.7, "LDA": -1.7, "RPBE": -1.6, "TASK": -2.4}, "r²SCAN+rVV10_in_the_middle": {"upward_polarisation_of_its_structure_at_no_field_uC_per_cm2": 104.5, "upward_displacement_field_uC_per_cm2": 103.6, "strain_across_the_film_percent": -0.2}, "r²SCAN+rVV10_cation_planes_from_the_bottom": {"height_A": [0.0, 2.5, 4.98, 7.46, 9.93, 12.41, 14.88, 17.38], "cations'_offset_above_their_layer's_anions_A": [0.43, 0.5, 0.5, 0.49, 0.49, 0.49, 0.49, 0.53], "that_offset_in_the_bulk_A": [0.5, 0.5, 0.5, 0.5, 0.5, 0.5, 0.5, 0.5], "states_at_the_Fermi_level_per_eV_and_cation": [0.021, 0.0031, 0.00037, 9.4e-05, 0.00022, 0.00094, 0.0095, 0.041], "cations'_mean_Bader_charge_e": [2.23, 2.23, 2.23, 2.23, 2.23, 2.23, 2.23, 2.01]}, "r²SCAN+rVV10_interfaces": {"bottom": {"outermost_cations_to_the_electrode's_first_plane_A": 2.56, "that_plane's_buckling_A": 0.4, "outermost_non-metals'_heights_beyond_those_cations_A": {"N": [0.29, 0.49, 0.49]}, "contacts_from_the_film_to_the_electrode": [{"pair": "N–Pt", "per_nm2": 10.9, "shortest_and_mean_A": [2.09, 2.12]}, {"pair": "Sc–Pt", "per_nm2": 14.5, "shortest_and_mean_A": [2.65, 3.31]}, {"pair": "Al–Pt", "per_nm2": 21.7, "shortest_and_mean_A": [3.01, 3.04]}], "Bader_charge_of_the_electrode's_nearer_half_e_per_nm2": 0.06, "outermost_non-metals'_mean_Bader_charges_e": {"N": -1.83}, "search": "PET-MAD relaxed 192 structures, and DFT tried 4. In J/m² over the chosen one they had 0.00, 0.01, 0.24, 0.23 in r²SCAN+rVV10, roughly, and 0.00, 0.07, 0.19, 0.21 on PET-MAD."}, "top": {"outermost_cations_to_the_electrode's_first_plane_A": 2.6, "that_plane's_buckling_A": 0.23, "outermost_non-metals'_heights_beyond_those_cations_A": {"N": [-0.56, -0.56, -0.47]}, "contacts_from_the_film_to_the_electrode": [{"pair": "Sc–Mo", "per_nm2": 18.1, "shortest_and_mean_A": [2.78, 3.58]}, {"pair": "Al–Mo", "per_nm2": 21.7, "shortest_and_mean_A": [2.96, 3.01]}], "Bader_charge_of_the_electrode's_nearer_half_e_per_nm2": -2.2, "outermost_non-metals'_mean_Bader_charges_e": {"N": -2.22}, "search": "Of 192 structures relaxed on PET-MAD, no other was distinct and low enough to try in DFT."}}, "r²SCAN+rVV10_structure": {"formula": "N24Sc8Al16Mo4Pt16", "cell_A": [[5.636, 0.0, 0.0], [-2.818, 4.905, 0.0], [0.557, 0.815, 31.524]], "atoms_x_y_z_A": "Pt 4.15 0.83 -4.87; Pt 2.84 3.26 -4.86; Pt 1.40 0.91 -4.83; Pt -0.02 3.32 -4.79; Pt 5.58 0.02 -2.82; Pt 4.28 2.34 -2.51; Pt 1.47 2.59 -2.50; Pt -0.22 4.90 -2.42; N 4.57 1.86 -0.49; N 1.75 3.07 -0.49; N 2.10 0.01 -0.29; Sc 5.58 0.01 -0.17; Al 0.01 3.24 0.08; Al 2.82 1.68 0.08; N 0.08 3.13 1.97; N 2.90 1.79 1.97; N 5.49 0.01 2.09; Sc 1.93 0.01 2.45; Al -0.95 1.68 2.53; Al 1.87 3.24 2.53; N 4.61 1.78 4.42; N 1.79 3.14 4.42; N 2.02 0.01 4.62; Sc 5.57 0.01 4.94; Al 0.01 3.23 5.01; Al 2.83 1.69 5.01; N 0.09 3.13 6.89; N 2.91 1.79 6.89; N 5.49 0.01 7.11; Sc 1.95 0.01 7.39; Al -0.95 1.69 7.49; Al 1.87 3.23 7.49; N 4.61 1.79 9.37; N 1.79 3.13 9.37; N 2.02 0.01 9.57; Sc 5.57 0.00 9.86; Al 0.01 3.23 9.97; Al 2.83 1.69 9.97; N 0.09 3.13 11.84; N 2.91 1.79 11.85; N 5.49 0.01 12.06; Sc 1.95 0.01 12.34; Al -0.96 1.69 12.44; Al 1.86 3.22 12.44; N 1.78 3.12 14.32; N 4.60 1.80 14.33; N 2.03 0.01 14.52; Sc 5.57 0.01 14.78; Al 0.01 3.23 14.93; Al 2.83 1.69 14.93; N 2.90 1.81 16.82; N 0.08 3.11 16.83; N 5.44 0.01 16.91; Sc 1.89 0.01 17.35; Al 4.68 1.66 17.40; Al 1.87 3.26 17.40; Mo 4.87 0.05 19.89; Mo 0.44 2.54 19.95; Mo 3.36 2.40 19.95; Mo 1.95 0.04 20.13; Pt 1.93 3.30 22.08; Pt 3.38 0.84 22.13; Pt 0.51 0.88 22.13; Pt -0.90 3.29 22.14; Pt 4.76 0.02 24.42; Pt 0.53 2.50 24.43; Pt 1.94 0.04 24.43; Pt 3.33 2.48 24.43"}}, "polarised_downwards": {"outcome": "It stays polar, with 107% of the bulk's polarisation across its middle.", "between_the_outermost_cation_planes_A": 17.53, "barriers_at_the_bottom_and_top_eV": {"HSE06's edges on r²SCAN+rVV10's line-up": {"for_electrons": [2.61, 1.13], "for_holes": [1.71, 3.2]}, "r²SCAN+rVV10": {"for_electrons": [2.28, 0.79], "for_holes": [1.14, 2.62]}, "PBEsol": {"for_electrons": [1.95, 0.58], "for_holes": [0.98, 2.35]}, "LDA": {"for_electrons": [1.9, 0.55], "for_holes": [0.98, 2.33]}, "RPBE": {"for_electrons": [2.05, 0.68], "for_holes": [1.02, 2.4]}, "TASK": {"for_electrons": [2.76, 1.1], "for_holes": [1.3, 2.96]}, "PBEsol_on_a_finer_k-mesh": {"for_electrons": [1.95, 0.59], "for_holes": [0.98, 2.33]}, "r²SCAN+rVV10_with_spin": {"for_electrons": [2.28, 0.79], "for_holes": [1.14, 2.62]}}, "upward_field_in_the_film_MV_per_cm": {"r²SCAN+rVV10": -8.5, "PBEsol": -7.8, "LDA": -7.7, "RPBE": -7.8, "TASK": -9.5}, "r²SCAN+rVV10_in_the_middle": {"upward_polarisation_of_its_structure_at_no_field_uC_per_cm2": -114.0, "upward_displacement_field_uC_per_cm2": -118.2, "strain_across_the_film_percent": 1.0}, "r²SCAN+rVV10_cation_planes_from_the_bottom": {"height_A": [0.0, 2.56, 5.05, 7.55, 10.06, 12.57, 15.06, 17.53], "cations'_offset_above_their_layer's_anions_A": [-0.6, -0.55, -0.54, -0.55, -0.55, -0.54, -0.53, -0.6], "that_offset_in_the_bulk_A": [-0.5, -0.5, -0.5, -0.5, -0.5, -0.5, -0.5, -0.5], "states_at_the_Fermi_level_per_eV_and_cation": [0.019, 0.0087, 0.00057, 0.00025, 5.9e-05, 0.00047, 0.0035, 0.035], "cations'_mean_Bader_charge_e": [2.18, 2.23, 2.23, 2.22, 2.23, 2.23, 2.23, 2.17]}, "r²SCAN+rVV10_interfaces": {"bottom": {"outermost_cations_to_the_electrode's_first_plane_A": 2.41, "that_plane's_buckling_A": 0.11, "outermost_non-metals'_heights_beyond_those_cations_A": {"N": [-0.65, -0.64, -0.51]}, "contacts_from_the_film_to_the_electrode": [{"pair": "Al–Pt", "per_nm2": 10.9, "shortest_and_mean_A": [2.51, 2.71]}, {"pair": "Sc–Pt", "per_nm2": 14.5, "shortest_and_mean_A": [2.7, 3.11]}], "Bader_charge_of_the_electrode's_nearer_half_e_per_nm2": -5.94, "outermost_non-metals'_mean_Bader_charges_e": {"N": -2.18}, "search": "PET-MAD relaxed 192 structures, and DFT tried 4. In J/m² over the chosen one they had 0.00, 0.02, 0.01, 0.26 in r²SCAN+rVV10, roughly, and 0.00, 0.01, 0.03, 0.30 on PET-MAD."}, "top": {"outermost_cations_to_the_electrode's_first_plane_A": 2.46, "that_plane's_buckling_A": 0.07, "outermost_non-metals'_heights_beyond_those_cations_A": {"N": [0.16, 0.78, 0.85]}, "contacts_from_the_film_to_the_electrode": [{"pair": "N–Mo", "per_nm2": 25.3, "shortest_and_mean_A": [2.25, 2.32]}, {"pair": "Al–Mo", "per_nm2": 14.5, "shortest_and_mean_A": [2.64, 2.86]}, {"pair": "Sc–Mo", "per_nm2": 14.5, "shortest_and_mean_A": [2.69, 3.18]}], "Bader_charge_of_the_electrode's_nearer_half_e_per_nm2": 4.11, "outermost_non-metals'_mean_Bader_charges_e": {"N": -2.0}, "search": "PET-MAD relaxed 192 structures, and DFT tried 2. In J/m² over the chosen one they had 0.00, 0.28 in r²SCAN+rVV10, roughly, and 0.00, 0.28 on PET-MAD."}}, "r²SCAN+rVV10_structure": {"formula": "N24Sc8Al16Pt16Mo4", "cell_A": [[5.636, 0.0, 0.0], [-2.818, 4.905, 0.0], [-0.085, 0.98, 31.403]], "atoms_x_y_z_A": "Pt 1.10 3.90 -6.99; Pt -1.71 3.92 -6.98; Pt -0.31 1.45 -6.97; Pt 2.52 1.46 -6.96; Pt 1.09 0.63 -4.72; Pt -0.31 3.07 -4.72; Pt 3.92 0.62 -4.71; Pt 2.52 3.08 -4.71; Pt -0.33 4.69 -2.47; Pt 2.50 4.68 -2.41; Pt 1.09 2.23 -2.40; Pt 3.92 2.25 -2.36; Sc 0.83 4.89 -0.03; Al 3.71 3.21 0.00; Al 0.89 1.64 0.03; N -2.72 4.88 0.51; N -0.14 3.12 0.64; N 2.68 1.74 0.65; Al 2.75 1.65 2.52; Al -0.08 3.21 2.52; Sc 2.80 4.88 2.62; N 0.72 4.88 3.01; N 3.78 3.09 3.15; N 0.96 1.76 3.15; Al 3.71 3.19 5.02; Al 0.89 1.66 5.02; Sc 0.80 4.88 5.12; N -2.73 4.88 5.46; N 2.66 1.77 5.66; N -0.16 3.09 5.66; Al 2.74 1.67 7.53; Al -0.08 3.19 7.53; Sc -2.80 4.88 7.58; N 0.74 4.88 7.96; N 3.78 3.11 8.17; N 0.96 1.75 8.17; Al 3.71 3.21 10.04; Al 0.89 1.65 10.04; Sc 0.82 4.88 10.08; N -2.74 4.88 10.51; N 2.68 1.75 10.65; N -0.14 3.11 10.66; Al 2.74 1.65 12.52; Al -0.07 3.22 12.52; Sc 2.80 4.89 12.65; N 0.71 4.89 13.04; N 3.79 3.09 13.14; N 0.97 1.78 13.15; Al 3.70 3.19 14.99; Al 0.89 1.67 15.00; Sc 0.79 4.89 15.18; N -2.72 4.89 15.37; N -0.19 3.05 15.70; N 2.64 1.83 15.71; Sc -2.78 4.86 17.51; Al -0.01 3.22 17.54; Al 2.81 1.63 17.55; N 0.81 4.87 17.70; N 1.03 1.71 18.31; N -1.77 3.13 18.38; Mo 0.96 4.87 19.95; Mo -0.35 2.32 20.00; Mo 1.04 0.00 20.00; Mo 2.41 2.49 20.01; Pt -0.40 0.76 22.11; Pt 2.42 0.82 22.11; Pt 0.98 3.26 22.11; Pt -1.79 3.25 22.15"}}, "notes_on_the_results": {"doubts": ["With the film polarised upwards, the top electrode's plane 1, counted from the film, slid over the next by 1.6 Å, out of its crystal's stacking.", "With the film polarised downwards, the top electrode's plane 1, counted from the film, slid over the next by 1.6 Å, out of its crystal's stacking."]}, "run_times": ["r²SCAN+rVV10 relaxation of the film's bulk crystal in VASP (12 atoms): 1,844 s on 32 vCPUs (AMD EPYC).", "r²SCAN+rVV10, PBEsol, LDA, RPBE, TASK band edges of the film's bulk crystal in VASP (12 atoms): 82 s on 32 vCPUs (Intel Xeon).", "HSE06 band edges of the film's bulk crystal in VASP (12 atoms): 927 s on 32 vCPUs (AMD EPYC).", "r²SCAN+rVV10 Berry phases and PBEsol optical permittivity of the film's bulk crystal in VASP (12 atoms): 672 s on 32 vCPUs (AMD EPYC).", "r²SCAN+rVV10 relaxation of an electrode's bulk crystal in VASP (4 atoms): 309 s on 16 vCPUs (AMD EPYC).", "search for an interface's structure with the learned potential PET-MAD, 4 runs (44 atoms): 176 to 263 s each on 32 vCPUs (AMD EPYC, Intel Xeon).", "first relaxation of a capacitor with the learned potential PET-MAD, 12 runs (56 to 68 atoms): 10 to 23 s each on 8 vCPUs (AMD EPYC, Intel Xeon).", "r²SCAN+rVV10 relaxation of a capacitor in VASP, with steps from PET-MAD, 12 runs (56 to 68 atoms): 666 to 1,405 s each on 32 vCPUs (AMD EPYC, Intel Xeon).", "r²SCAN+rVV10 single point of a capacitor in VASP, with Bader charges by critic2, 3 runs (68 atoms): 457 to 491 s each on 32 vCPUs (AMD EPYC, Intel Xeon).", "PBEsol, LDA, RPBE single points of a capacitor in VASP, 3 runs (68 atoms): 465 to 538 s each on 32 vCPUs (AMD EPYC).", "PBEsol single point of a capacitor in VASP, 3 runs (68 atoms): 401 to 540 s each on 32 vCPUs (AMD EPYC).", "r²SCAN+rVV10 single point of a capacitor with spin in VASP, 3 runs (68 atoms): 773 to 1,277 s each on 32 vCPUs (AMD EPYC).", "TASK single point of a capacitor in VASP, 3 runs (68 atoms): 407 to 426 s each on 32 vCPUs (AMD EPYC, Intel Xeon).", "r²SCAN+rVV10 band edges and Berry phase of a crystal that repeats the film's middle in VASP, 3 runs (12 atoms): 105 to 135 s each on 32 vCPUs (AMD EPYC)."]}